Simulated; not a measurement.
{"material": "anatase TiO₂ with 4 Al for Ti and 2 O vacancies in 16 formula units, in the lowest arrangement found, stress-free", "wanted": "its permittivity, soft modes and gap, as a capacitor's dielectric", "series": ["anatase TiO₂ with n times 2 Al for Ti and 1 O vacancy, in the lowest arrangement found, stress-free: the share changes"], "method": "Plane-wave PAW DFT in VASP 6.6.1 (a patched build, r10 and r13), at 0 K and without spin, in a neutral periodic cell, Ti₁₂Al₄O₃₀. It has a cutoff of 600 eV, mostly the GW potentials, a correction for Pulay stress, and 4 k-points, moved a quarter of a step off Γ. The learned potential PET-MAD relaxed a sample of 640 distinct arrangements of the added and missing atoms. It then searched for distortions from 222 shaken starts, and PBEsol relaxed its lowest 9 minima and went on from the lowest. The arrangements had two searches, of which the second and longer favoured symmetric ones, and replaced the first only if PBEsol put it 3 meV per formula unit lower. Each functional relaxed the atoms and the lattice itself, and went on downhill wherever a vibration at Γ was unstable, alone or with a strain, whose stiffness was taken from the learned potential. So only distortions with this cell's period were tried. PBEsol had put 2 other forms of the anatase cell, with up to 6.8% less volume, within 18 meV per formula unit of its own, so r²SCAN+rVV10 and the LDA then relaxed them too. Since the functionals then had different forms of the anatase cell, PBEsol relaxed another functional's form too. That gave no minimum of this phase over 0.5 meV per formula unit below the one that each functional already had, which may be such a form itself. Each functional's values are for the lowest minimum of this phase that it reached, to within 0.5 meV per formula unit, and any force constants that it takes from PBEsol are for PBEsol's own relaxation of that form or of its start. Force constants are by central differences: along all 135 directions in PBEsol, and along the soft and polar ones (18 in r²SCAN+rVV10 and 19 in the LDA) in the others, with PBEsol's between the rest. Optical permittivities and Born charges are by perturbation theory, which VASP doesn't have for meta-GGAs. So each permittivity that is labelled r²SCAN+rVV10 has that functional's structure and forces, but PBEsol's optical part and Born charges on that structure. For fields of 1 MV/cm, the atoms are relaxed at fixed strain under the field's forces on their zero-field Born charges, with the symmetry that the field leaves. Gaps are on a finer mesh through Γ. A hybrid's is for the r²SCAN+rVV10 structure, as PBEsol's gap there plus the hybrid's change from it on a coarse mesh. The dielectric-dependent hybrid is PBE0 with its share of exact exchange set to 1 over PBEsol's mean optical permittivity there.", "definitions": "Permittivities are relative and at fixed strain, for one domain with classical ions at 0 K, and have no part from moving walls, hopping defects or carriers. a, b and c are the conventional axes of the ideal anatase structure, as this cell deforms them. Where it shears them, values along a, b and c are along the three perpendicular directions that lie nearest to them. A mean is a third of the trace. A numerical range is for every force constant being 0.1 eV/Å² stiffer or softer, and a permittivity is given as over a value where a direction that carries a dipole is too flat to resolve. The permittivity between two fields is the change in electric displacement over the change in field, each applied to the relaxed cell. An axis's soft mode is the lowest transverse vibration that gives at least a tenth of the ions' permittivity along it, or else the one that gives most. Where several give about a tenth, a slight change in the forces can change which that is. A negative frequency is an imaginary one. A polar distortion is one that allows a polarisation which the ions on their ideal sites wouldn't, and may be only a dopant's off-centring. Shifts are from the nearest ideal sites, less the anions' mean shift. Their polarisation has no part from the electrons, and includes that of the atoms that move around a dopant or vacancy, which isn't ferroelectricity. Space groups hold within 0.012 Å, and coordinations are Hoppe's effective ones. A cell's framework is the bonds of the cations on Ti's sites, up to 1.3 times each one's mean length. The cell counts as its phase while it keeps most of the ideal framework's bonds, gains few others, and keeps roughly its shape, so it may be tilted, distorted, or rebuilt around a dopant.", "known_errors": ["Against measurements, where the first method is judged by marks that were set beforehand. In these checks alone, a cell with any polar distortion counts as having a 1/ε of 0, since none of the measured crystals is ferroelectric.", "1/ε of rutile, anatase, SnO₂ and GeO₂ at room temperature, in r²SCAN+rVV10, PBEsol and the LDA: 7 values are off by a mean 27%, 31% and 21%, or with signs −23%, −31% and −19% (mark 20%). That misses.", "1/ε of rutile, titanates and BaZrO₃ under 50 K, in r²SCAN+rVV10, PBEsol and the LDA: 6 values are off by a mean 32%, 49% and 31%, or with signs −27%, −49% and −2.7% (mark 20%). That misses.", "1/ε between undoped oxides or their axes, in r²SCAN+rVV10, PBEsol and the LDA: 20 changes are off by 23%, 24% and 26% of their mean size (mark 50%); the sign is right in 20, 20 and 20 of 20 (mark 80%). That passes. Scored again afterwards, with each polar cell's own permittivity: 20 changes are off by 24%, 26% and 26% of their mean size; the sign is right in 20, 19 and 20 of 20.", "1/ε with doping or alloying, in rutile, perovskites and MgO, where Al in rutile has only a sign, in r²SCAN+rVV10, PBEsol and the LDA: 7 changes are off by 132%, 122% and 136% of their mean size (mark 50%); the sign is right in 8, 5 and 7 of 10 (mark 80%). That misses. Scored again afterwards, with each polar cell's own permittivity: 7 changes are off by 62%, 72% and 63% of their mean size; the sign is right in 8, 6 and 7 of 10.", "SrTiO₃'s permittivity between ±1 MV/cm at room temperature, from a fit that is probably extrapolated, and which of two directions in rutile a field lowers more, in r²SCAN+rVV10, PBEsol and the LDA: 1 value is off by 39%, 54% and 17%, or with signs 39%, 54% and 17% (mark 30%); the sign is right in 1, 1 and 1 of 1 (mark 100%). That misses.", "Undoped oxides' soft modes at room temperature, in r²SCAN+rVV10, PBEsol and the LDA: 11 values are off by a mean 17%, 27% and 15%, or with signs −14%, −27% and −9% (mark 15%). That misses.", "Undoped oxides' lattice constants at room temperature, in r²SCAN+rVV10, PBEsol and the LDA: 12 values are off by a mean 0.2%, 0.3% and 1.2%, or with signs −0.2%, −0.3% and −1.2% (mark 0.5%). That passes.", "Undoped oxides' optical permittivity, which for the first method is PBEsol's on its structure, in r²SCAN+rVV10, PBEsol and the LDA: 7 values are off by a mean 15%, 16% and 15%, or with signs 15%, 16% and 15% (mark 10%). That misses.", "Undoped oxides' gaps, mostly optical ones, in HSE06, the dielectric-dependent hybrid, r²SCAN+rVV10, PBEsol and the LDA: 18 values are off by a mean 8%, 6%, 29%, 42% and 40%, or with signs −2.6%, 3.0%, −29%, −42% and −40% (mark 10%); 11 changes are off by 38%, 20%, 38%, 48% and 43% of their mean size (mark 50%); the sign is right in 10, 11, 10, 9 and 10 of 11 (mark 80%). That passes.", "A ferroelectric cell's permittivity is that of one frozen domain. So a dopant or strain that makes it more polar can lower it here, and yet raise it at room temperature, by bringing the Curie point nearer. No such permittivity has a check against measurements.", "A finer k-mesh moved a soft mode's force constant by up to 0.1 eV/Å² in rutile, anatase and SrTiO₃, which is about 3% of a permittivity of 100, and 30% of one of 1,000. Equivalent axes can differ by as much. Four cases were repeated whole on finer meshes, which moved their gaps by under 1%.", "In the first 63 repeats in Quantum ESPRESSO, with other potentials, PBEsol's 1/ε differed by a median 3%. Soft crystals differed more: KTaO₃'s permittivity was about 330 here and 2,500 there, and BaO's 109 and 75.", "A doped cell is one arrangement, and not an average over them. So the arrangement, and the cell's shape, can decide the sign of a change, and of a trend with the share.", "The learned potential slightly favours polar forms. Of the first 135 cells that were searched again from another seed, two ended lower, by 1 and 4 meV per formula unit. "], "doubts": ["Some of these results are doubtful; see the notes after them."], "static_permittivity_along_a_b_c": {"r²SCAN+rVV10": [15.8, 21.2, 18.2], "PBEsol": [24.8, 18.9, 17.9]}, "mean_static_permittivity": {"r²SCAN+rVV10": 18.4, "PBEsol": 20.5}, "optical_permittivity_along_a_b_c": {"PBEsol": [5.07, 5.26, 5.18]}, "along each form's most polarisable axis (b in r²SCAN+rVV10 and the LDA, by r²SCAN+rVV10's values; a in PBEsol)": {"static_permittivity's_numerical_range": {"r²SCAN+rVV10": [20.7, 21.7], "PBEsol": [24.5, 25.1]}, "permittivity_between_fields_of_±1_MV_per_cm": {"r²SCAN+rVV10": 21.1, "PBEsol": 24.7}, "polarisation_gained_in_each_field_uC_per_cm2": {"r²SCAN+rVV10": [1.78, 1.78], "PBEsol": [2.1, 2.1]}, "energy_stored_in_each_field_J_per_cm3": {"r²SCAN+rVV10": [0.88, 0.88], "PBEsol": [1.05, 1.05]}}, "its_share_of_the_ions'_permittivity": {"r²SCAN+rVV10": [0.15, 0.15, 0.12], "PBEsol": [0.28, 0.16, 0.13]}, "the_cell's_lowest_and_highest_optical_vibration_per_cm": {"PBEsol": [81, 949]}, "gap_eV": {"r²SCAN+rVV10": 3.17, "PBEsol": 2.98, "HSE06": 4.41, "dielectric-dependent hybrid": 4.48}, "dielectric-dependent_hybrid's_share_of_exact_exchange": 0.18, "space_group": {"r²SCAN+rVV10": "P-1", "PBEsol": "P-1", "LDA": "P-1"}, "a_b_c_A": {"r²SCAN+rVV10": [3.404, 3.623, 10.293], "PBEsol": [3.834, 3.557, 9.918]}, "angles_deg": {"r²SCAN+rVV10": [102.5, 93.8, 89.0], "PBEsol": [89.9, 83.5, 89.8]}, "volume_per_formula_unit_A3": {"r²SCAN+rVV10": 30.9, "PBEsol": 33.59}, "mean_polar_shift_of_Ti_along_a_b_c_A": {"r²SCAN+rVV10": [0.0, 0.0, 0.0], "PBEsol": [0.0, 0.0, 0.0]}, "what_explains_them_in_r²SCAN+rVV10": {"by_element": {"Ti": {"mean_bond_A": 1.931, "shortest_bond_A": 1.778, "coordination": 5.4, "largest_shift_A": 0.5, "mean_PBEsol_born_charge_along_a_b_c_e": [5.11, 5.15, 4.95]}, "Al": {"mean_bond_A": 1.819, "shortest_bond_A": 1.778, "coordination": 4.8, "largest_shift_A": 0.3, "mean_PBEsol_born_charge_along_a_b_c_e": [3.39, 2.79, 3.63]}, "O": {"largest_shift_A": 1.28, "mean_PBEsol_born_charge_along_a_b_c_e": [-2.5, -2.43, -2.46]}}, "framework's_bonds": {"ideal": 90, "lost": 2, "new": 4}, "cations_on_the_sites_beside_each_anion_vacancy": ["Al Ti Ti", "Al Ti Ti"], "valence_edge": {"over_the_mean_potential_at_the_oxygen_cores_eV": 122.2, "elements'_shares": {"O": 0.95}}, "conduction_edge": {"over_the_mean_potential_at_the_oxygen_cores_eV": 125.37, "elements'_shares": {"Ti": 0.96}}}, "changes": {"from": "anatase TiO₂, stress-free", "1000 over the mean static permittivity": {"r²SCAN+rVV10": 33.4, "PBEsol": 29.4, "methods_agree_on_the_sign": "yes"}, "the permittivity between fields of ±1 MV/cm along the most polarisable axis": {"r²SCAN+rVV10": -36.2, "PBEsol": -37.9, "methods_agree_on_the_sign": "yes"}, "the gap, in eV": {"r²SCAN+rVV10": 0.62, "PBEsol": 0.84, "HSE06": 0.72, "dielectric-dependent hybrid": 0.98, "methods_agree_on_the_sign": "yes"}}, "notes_on_the_results": {"doubts": ["The anatase cell ends in another form in PBEsol than in r²SCAN+rVV10 and the LDA, so their values are for different structures, in which some distances differ by about 2.3 Å or more, even at one volume.", "From one start the LDA relaxed the anatase cell into another structure, 84 meV per formula unit lower.", "The anatase cell may be better seen as another phase, since in r²SCAN+rVV10 and the LDA 8 of its Ti's octahedra have twisted into trigonal prisms.", "The anatase cell is partly rebuilt, since in r²SCAN+rVV10 and the LDA its framework has 4 bonds that the ideal phase lacks.", "In the LDA a vibration is so flat that the space group, and the directions of any tilts or polarisation, aren't settled."]}, "run_times": ["a search with the learned potential PET-MAD (46 atoms): 405 s on 16 vCPUs (Intel Xeon).", "a search with the learned potential PET-MAD (46 atoms): 847 s on 32 vCPUs (Intel Xeon).", "PBEsol relaxation in VASP, 12 runs (46 atoms): 197 to 431 s each on 32 vCPUs (AMD EPYC, Intel Xeon).", "PBEsol forces on displaced atoms in VASP, 9 runs (46 atoms): 1,150 to 2,212 s each on 32 vCPUs (AMD EPYC, Intel Xeon).", "r²SCAN+rVV10 relaxation in VASP, 4 runs (46 atoms): 490 to 1,080 s each on 32 vCPUs (AMD EPYC, Intel Xeon).", "PBEsol permittivity and Born charges by perturbation theory in VASP, 3 runs (46 atoms): 1,329 to 1,606 s each on 32 vCPUs (AMD EPYC, Intel Xeon).", "r²SCAN+rVV10 forces on displaced atoms in VASP, 11 runs (46 atoms): 645 to 2,220 s each on 32 vCPUs (AMD EPYC, Intel Xeon).", "LDA relaxation in VASP, 5 runs (46 atoms): 251 to 1,235 s each on 32 vCPUs (AMD EPYC, Intel Xeon).", "LDA forces on displaced atoms in VASP, 6 runs (46 atoms): 120 to 1,311 s each on 32 vCPUs (AMD EPYC, Intel Xeon).", "r²SCAN+rVV10 relaxation under constant forces in VASP (46 atoms): 1,206 s on 32 vCPUs (AMD EPYC).", "r²SCAN+rVV10 levels on a fine mesh in VASP (46 atoms): 795 s on 32 vCPUs (Intel Xeon).", "PBEsol relaxation under constant forces in VASP (46 atoms): 229 s on 32 vCPUs (AMD EPYC).", "PBEsol levels on a fine mesh in VASP, 3 runs (46 atoms): 765 to 913 s each on 32 vCPUs (AMD EPYC).", "LDA permittivity and Born charges by perturbation theory in VASP (46 atoms): 1,328 s on 32 vCPUs (Intel Xeon).", "LDA relaxation under constant forces in VASP (46 atoms): 417 s on 32 vCPUs (Intel Xeon).", "LDA levels on a fine mesh in VASP (46 atoms): 724 s on 32 vCPUs (AMD EPYC).", "HSE06 single point in VASP, 2 runs (46 atoms): 863 to 1,291 s each on 32 vCPUs (AMD EPYC).", "dielectric-dependent hybrid single point in VASP (46 atoms): 1,414 s on 32 vCPUs (Intel Xeon)."]}